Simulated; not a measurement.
{"material": "amorphous Hf₀.₈Sr₀.₂O₁.₃₁N₀.₃₃ on 4H-SiC", "family": "amorphous insulators on GaN and silicon carbide", "design": {"channel": "4H-SiC", "host": "Hf", "guest": "Sr", "share": 0.2, "nitrogen": 0.2}, "what": "band alignment of amorphous Hf₀.₈Sr₀.₂O₁.₃₁N₀.₃₃ on 4H-SiC(0001)", "method": "The line-up is the mean of 10 stacks in r²SCAN, and the insulator's edges are the median of 6 vibrating cells in dielectric-dependent PBE0. All were quenched with the learned potential PET-MAD. The channel's edges are HSE06's, with spin–orbit coupling. The code is our DFT code, but for the channel's lattice and spin–orbit shift and the permittivity, which are VASP's. The interfaces are abrupt, with no interlayer. A stack has a gap if r²SCAN gives it over 0.3 eV at its one k-point. The others are averaged in, and the barriers are unsound if they are the majority. The optical permittivity is from r²SCAN in VASP.", "check_against_measurements": {"summary": "Barriers for holes were compared with 18 photoemission values from three groups, mostly of simple oxides on GaN. A change of insulator within one group's values was 0.63 eV off, against 1.03 eV for predicting no change, but among the metal oxides alone it was hardly better than predicting no change. Barriers for electrons failed the same check (1.6 eV off, no better than no change), and oxynitrides, the interface's own dipole and the other properties are unchecked.", "properties": {"barrier for holes": {"bar": "missed, with an error in a change of 0.63 eV, where 0.5 was allowed and predicting no change gives 1.03", "least_change_taken_as_resolved": "0.65 eV"}}, "failed": {"barrier for electrons": "an error in a change of 1.63 eV, against a bar of 0.50 and 1.60 for predicting no change"}}, "known_limit": "Against 12 measured cases on GaN and SiC, ten of this method's conduction edges were within about 0.8 eV, as often high as low. MgO's was about 3 eV too low, and that of an oxide of Al and Ti 1.5 eV too high. So a change in the barrier for electrons between insulators was no better than predicting none.", "caveats": ["By our own rule, a cell is partly crystallised if its cations' strongest Bragg peak is over half a perfect crystal's. Glassy ones have 0.15 to 0.4 of it, and some lie between.", "The hybrid's gaps of these glasses can miss those of real films by about 2 eV either way. Silica's is 9.9 eV against a measured 8.9 (Afanas'ev and Stesmans, 2000), and MgO's barriers on GaN are 2.3 eV for holes and 0.1 for electrons, against a measured 1.2 and 2.8 (Supardan and colleagues, 2019)."], "against_photoemission": "This very pair wasn't compared. In the check's HfO₂ on 4H-SiC, the insulator's conduction edge over the channel's valence edge is 0.23 eV above one group's measured value, and the barrier for holes is 0.57 eV above one group's measured value. Nitrogen moves the valence edge, and this design may miss by another amount.", "percent_of_stacks_with_a_gap": 100.0, "channel_gap_ev": 3.137, "values": {"electron_barrier_ev": 0.457, "hole_barrier_ev": 1.089, "insulator_gap_ev": 4.683, "density_g_cm3": 8.069, "optical_permittivity": 4.31}, "standard_errors_of_sampling": {"electron_barrier_ev": 0.118, "hole_barrier_ev": 0.138, "insulator_gap_ev": 0.135, "density_g_cm3": 0.059, "optical_permittivity": 0.037}, "partly_crystallised_but_counted_with_the_rest": {"stacks": "0 of 10", "cells_of_the_glass": "0 of 6"}, "definitions": "The barrier for holes is the channel's valence edge less the insulator's, and that for electrons is the insulator's conduction edge less the channel's. By our own rule, the glass's valence edge passes over one filled level for every 20 anions, which in oxides usually puts it 0.2 to 0.7 eV under the highest, and with nitrogen can put it further. Its conduction edge passes over up to as many empty levels that are spread over fewer than ten atoms.", "run_times": ["r²SCAN and HSE06 on the channel's crystal in our DFT code (8 atoms): 8 s on 16 vCPUs (Intel Xeon).", "melt, quench and vibrations of the glass with PET-MAD, 6 runs (105 atoms): 1,721 to 2,619 s each on 4 vCPUs (AMD EPYC).", "r²SCAN relaxation of the glass in our DFT code, 6 runs (105 atoms): 203 to 1,195 s each on 16 vCPUs (AMD EPYC, Intel Xeon).", "levels of the glass in our DFT code, once with HSE06 and twice with dielectric-dependent PBE0, 6 runs (105 atoms): 638 to 1,924 s each on 16 vCPUs (AMD EPYC, Intel Xeon).", "melt and quench of the insulator on the channel with PET-MAD, 10 runs (274 atoms): 914 to 1,472 s each on 16 vCPUs (AMD EPYC, Intel Xeon).", "r²SCAN relaxation of the stack in our DFT code, 10 runs (370 atoms): 238 to 1,042 s each on 16 vCPUs (AMD EPYC, Intel Xeon)."]}